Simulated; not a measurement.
{"series": "Ti(N(CH3)2)2*, on the clean faces of conductors", "what_changes": "the face", "about": "These values are gathered from the members' own records, and the series may have further members that aren't given here. A pair of members is compared in the methods that have both. The methods disagree on it if two put it in opposite orders, each by more than any stated margin, and it's otherwise too close to tell if one is within that margin. Signs are counted likewise. A percentage is null where the mean size is within the margin. Agreement between methods doesn't show that they're right.", "quantities": [{"quantity": "the energy of Ti(solid) + 4 CH4(g) + 2 NH3(g) → Ti(N(CH3)2)2* + 5 H2(g), in eV", "methods_and_checks": ["Plane-wave PAW DFT. rev-vdW-DF2 made the structures and vibrations, from starts that learned potentials proposed, and r²SCAN+rVV10, optB88-vdW and RPBE are single points on those structures. optB88-vdW is close kin to rev-vdW-DF2, so their agreement shows little, and RPBE has no dispersion, so it binds large fragments too weakly. A star marks what is adsorbed. Each fragment is alone in its cell on a clean face, where a film that grows is crowded and rough. Energies are electronic, with no zero-point energy unless they say so. Against 9 binding energies of H, O and small molecules on Ru, Rh and Ir, derived from measurements, the mean absolute error was 0.33 eV (29% of the mean size) in rev-vdW-DF2, 0.49 (43%) in r²SCAN+rVV10, 0.33 (29%) in optB88-vdW and 0.29 (25%) in RPBE. In rev-vdW-DF2, all of them were too strong. RPBE's error is mostly that of NH₃ and two alkanes, which it binds too weakly or not at all. In rev-vdW-DF2, 7 differences between them of over 0.2 eV (0.61 on average) were 25% off, and 100% had the right sign. So rev-vdW-DF2 missed our pass mark (0.2 eV and 25%, with differences under 50% off and 85% right in sign). Trends between faces are barely tested. No measured case had a halogen, a precursor or a large ligand, or was on Mo or a compound. In all 26 whole reactions that were checked against tabulated enthalpies (of metal halides, carbonyls and RuO₄), all four methods put the way from the gaseous precursor to the film too far uphill, by a mean 1.6 to 1.9 eV a molecule (47% to 57% of the mean size). Their spread doesn't show this error, and how it's shared among the steps is unknown."], "members": [{"member": "Al₃Ti(110)", "note": "It has a moment in r²SCAN+rVV10 that differs from rev-vdW-DF2's by over 2 μB, so that energy may include the slab's own magnetism.", "rev-vdW-DF2": 1.3, "r²SCAN+rVV10": 1.43, "optB88-vdW": 1.1, "RPBE": 3.24}, {"member": "C49-TiSi₂(021)", "rev-vdW-DF2": 0.92, "r²SCAN+rVV10": 1.13, "optB88-vdW": 0.77, "RPBE": 3.02}, {"member": "C54-TiSi₂(111)", "rev-vdW-DF2": 1.28, "r²SCAN+rVV10": 1.65, "optB88-vdW": 1.1, "RPBE": 3.23}, {"member": "C54-TiSi₂(131)", "rev-vdW-DF2": -0.11, "r²SCAN+rVV10": 0.1, "optB88-vdW": -0.3, "RPBE": 2.15}, {"member": "TiN(100)", "rev-vdW-DF2": 1.76, "r²SCAN+rVV10": 1.9, "optB88-vdW": 1.4, "RPBE": 4.29}, {"member": "TiSi(210)", "rev-vdW-DF2": 1.3, "r²SCAN+rVV10": 1.66, "optB88-vdW": 1.15, "RPBE": 3.61}, {"member": "Ti₅Si₃(0001)", "note": "It has no spin in r²SCAN+rVV10, which would make the slab a stronger magnet. Its energy includes rev-vdW-DF2's change with spin less the clean slab's, of -0.04 eV. It had the program's warning on its electronic state: unconfirmed state.", "rev-vdW-DF2": 0.47, "r²SCAN+rVV10": 0.77, "optB88-vdW": 0.37, "RPBE": 2.92}, {"member": "γ-TiAl(110)", "note": "It has a moment, but r²SCAN+rVV10 would make the whole slab a magnet. So that method ran without spin, and its energy includes rev-vdW-DF2's change with spin, of -0.01 eV. It has a moment in RPBE that differs from rev-vdW-DF2's by over 2 μB, so that energy may include the slab's own magnetism.", "rev-vdW-DF2": 1.1, "r²SCAN+rVV10": 1.36, "optB88-vdW": 0.92, "RPBE": 3.06}], "agreement": {"margin": 0.05, "all methods but RPBE": {"on_each_member's_sign": {"agree": 7, "disagree": 1}, "on_each_pair's_order": {"agree": 25, "disagree": 0, "too_close_to_tell": 3}}, "all methods": {"on_each_member's_sign": {"agree": 7, "disagree": 1}, "on_each_pair's_order": {"agree": 24, "disagree": 0, "too_close_to_tell": 4}}, "r²SCAN+rVV10 against rev-vdW-DF2": {"on_each_member's_sign": {"agree": 7, "disagree": 1}, "on_each_pair's_order": {"agree": 25, "disagree": 0, "too_close_to_tell": 3}, "mean_difference": 0.247, "mean_absolute_difference_as_percent_of_the_mean_size": 24.0, "mean_absolute_difference_in_changes_between_members_as_percent_of_their_mean_size": 16.7}, "optB88-vdW against rev-vdW-DF2": {"on_each_member's_sign": {"agree": 8, "disagree": 0}, "on_each_pair's_order": {"agree": 25, "disagree": 0, "too_close_to_tell": 3}, "mean_difference": -0.189, "mean_absolute_difference_as_percent_of_the_mean_size": 18.3, "mean_absolute_difference_in_changes_between_members_as_percent_of_their_mean_size": 11.8}, "RPBE against rev-vdW-DF2": {"on_each_member's_sign": {"agree": 7, "disagree": 1}, "on_each_pair's_order": {"agree": 24, "disagree": 0, "too_close_to_tell": 4}, "mean_difference": 2.19, "mean_absolute_difference_as_percent_of_the_mean_size": 212.4, "mean_absolute_difference_in_changes_between_members_as_percent_of_their_mean_size": 42.2}}}]}